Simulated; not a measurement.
{"formula": "CsGd2Ag3Te5", "space_group": "Cmcm", "property": "band gap and magnetic moments under pressure", "method": {"name": "r²SCAN+rVV10, from cells of slightly less and more volume with the shape and atoms relaxed, at 0 K", "program": "dft", "known_error": "In our tests of r²SCAN on nine mostly stiff crystals without moments, the gap's dE/d ln V was on average 1.0 eV from the measured one and its dE/dP 7 meV per GPa, though a soft crystal's error per GPa can be many times that, and those tests say nothing of a magnet's slopes."}, "notes": ["The slopes leave out spin–orbit coupling, which can change them.", "The remaining notes are on the crystal's structure and ground state.", "The gap in r²SCAN+rVV10 is typically 20 to 30% too narrow, by our tests.", "With spin–orbit coupling a gap in r²SCAN+rVV10 is usually too narrow, so it needn't be nearer the real one than the gap without.", "r²SCAN+rVV10 can choose the wrong magnetic order, or give one to a crystal that really has none."], "caution": "The crystal's structure or ground state is in some doubt; see the notes after the results.", "structure": {"cell": {"a": 4.556, "b": 16.175, "c": 18.611}, "sites": [["Cs", "4c", 0, 0.0573, 0.25], ["Ag", "4c", 0, 0.3407, 0.25], ["Ag", "8f", 0, 0.4169, 0.5317], ["Gd", "8f", 0, 0.1922, 0.594], ["Te", "4c", 0, 0.7442, 0.25], ["Te", "8f", 0, 0.1749, 0.0719], ["Te", "8f", 0, 0.4372, 0.1197]], "relaxed_in": "r²SCAN+rVV10", "starting_structure": "a measured one from the Crystallography Open Database"}, "values": {"gap_slope_with_pressure_meV_per_GPa": -58.4, "gap_slope_with_log_volume_eV": 2.2, "least_direct_gap_slope_with_log_volume_eV": 2.2, "log_moment_slope_with_log_volume": 0.0, "hydrostatic_bulk_modulus_GPa": 37.7}, "ground_state": {"method": "r²SCAN+rVV10", "program": "dft", "energy_above_hull_meV_per_atom": 0, "band_gap_eV": 1.22, "band_gap_with_spin_orbit_eV": 1.04, "magnetic_order": "antiferromagnetic"}, "notes_on_the_results": {"notes": ["With 2% less and more volume (steps of 0.02 in ln V), and the shape and atoms relaxed, in the same magnetic order, the pressure changes by +0.79 and −0.72 GPa, which is a bulk modulus of 37.7 GPa. Each 1% of volume changes a by 0.26%, b by 0.38% and c by 0.35%.", "The r²SCAN+rVV10 gap changes by −46 meV when squeezed and by +42 meV when stretched, so dE/d ln V is 2.20 eV and dE/dP is −58.4 meV per GPa.", "The gap stays direct, so the least direct gap has nearly the same slope.", "The integral of the spin density's size, which is 1.31 μB per atom, changes by 0.00% when squeezed and by 0.00% when stretched, so d ln m/d ln V is 0.00.", "The remaining notes are on the crystal's structure and ground state.", "The ground state's band edges weren't searched for again with spin–orbit coupling, so its gap with that may be too wide."]}, "run_times": {"this_property": ["r²SCAN+rVV10 relaxation in a fixed cell, 6 runs (44 atoms, 28 k-points, spin-polarised): from 60 s (1 step) to 7.6 min (5 steps) on 16 vCPUs, summing to 22 min.", "r²SCAN+rVV10 single point with band energies, 3 runs (44 atoms, 28 k-points, bands at 24 k-points, spin-polarised): 95 s to 4.4 min each on 16 vCPUs, summing to 7.8 min.", "Together these used 7.9 vCPU-hours."]}}